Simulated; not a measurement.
{"formula": "LaAg3Zn", "space_group": "I4mm", "property": "electric field gradients and quadrupole couplings", "method": {"name": "r²SCAN", "program": "dft", "known_error": "In our tests on 74 crystals, 83 quadrupole couplings of various elements lay typically 10% from the measured ones, and within 25% four times in five, though small ones can be far off."}, "notes": ["The gradients are for atoms at rest. Vzz is the tensor's principal value of largest size. A coupling is the size of eQVzz/h, for the isotope's tabulated quadrupole moment Q (Stone, IAEA, INDC(NDS)-0833, 2021). A site's number counts its element's sites in the structure's order."], "caution": "Some of these results are doubtful; see the notes after them.", "values": {"sites": {"La": {"Vzz_1e21_V_per_m2": 0.86, "asymmetry": 0.0, "Vzz_axis": "along c", "isotope": "139La", "quadrupole_coupling_size_MHz": 4.28, "highest_NQR_line_MHz": 0.916}, "Ag1": {"Vzz_1e21_V_per_m2": -8.74, "asymmetry": 0.0}, "Ag2": {"Vzz_1e21_V_per_m2": -2.05, "asymmetry": 0.53}, "Zn": {"Vzz_1e21_V_per_m2": -2.17, "asymmetry": 0.0, "isotope": "67Zn", "quadrupole_coupling_size_MHz": 6.4, "highest_NQR_line_MHz": 1.92}}}, "structure": {"cell": {"a": 4.258, "c": 11.888}, "sites": [["La", "2a", 0, 0, 0], ["Ag", "2a", 0, 0, 0.3917], ["Ag", "4b", 0, 0.5, 0.2387], ["Zn", "2a", 0, 0, 0.6099]], "relaxed_in": "r²SCAN", "starting_structure": "a calculated one from the Alexandria database"}, "ground_state": {"method": "r²SCAN", "program": "dft", "energy_above_hull_meV_per_atom": 59, "magnetic_order": "none"}, "notes_on_the_results": {"notes": ["At La, a coarser mesh of k-points changes the gradient by 6%.", "At Ag1, Ag2 and Zn, a coarser mesh of k-points may change the gradient by up to a quarter, or by 0.04 × 10²¹ V/m² where it is small.", "The remaining notes are on the crystal's structure and ground state.", "The crystal's relaxation began in space group Imm2 with 5 atoms in the primitive cell, and ended within 0.03 Å of the higher symmetry of space group I4mm."]}, "run_times": {"this_property": ["r²SCAN single point with electric field gradients, 2 runs (5 atoms): 33 s (1,728 k-points) and 82 s (4,000 k-points) on 4 vCPUs."]}}